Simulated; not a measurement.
{"formula": "TlPu2Cl6", "space_group": "C2/m", "property": "orbital make-up of the electronic states", "method": {"name": "r²SCAN+U (U = 1 eV on Pu), with Löwdin's projections of the states", "program": "dft", "known_error": "We haven't tested it with a U on an f shell, and without a U another choice of orbitals often changes a share by 10 to 60% of itself, and typically moves a centre by 0.1 eV, or by 0.3 for an early metal's d and 0.7 for a metal's p."}, "notes": ["The DFT code projects the states on free atoms' orbitals, made orthogonal by Löwdin's method, and our own script averages over energy, so counts and shares are approximate.", "A shell's centre is the mean energy of the middle 80% of its filled states, over all its element's atoms, and its marks are the means around their 10% and 90% points. Its count includes its share of the bonds, so a formally empty shell has one too.", "Energies are from the valence-band top, and states are counted down to −12 eV, or −17 for Tl 6s, Tl 6p, Pu 6d and Cl 3p. A shell may have gaps between its marks, so its centre is a mean and needn't be a level. Weight in a distant band can pull a mark far out, and the centre too.", "The U lowers the filled states of the shell that it acts on and raises the empty ones, so these figures depend on its size.", "In reality the 5f states of Pu are much changed by spin–orbit coupling and by correlation, which are left out, so their figures are only a rough guide.", "The shares of the highest filled and the lowest empty state are means over any states that are degenerate with them. Those within 0.3 eV can differ, since a flatter band nearby can outweigh that state.", "The rest of the states lies in shells that aren't named, such as most elements' outer s, or in no orbital, as between the atoms. Most metals' empty p shells aren't projected on, so their neighbours' counts and shares take in part of that weight.", "The d shell of Pu is wide enough to take in part of the neighbours' states, so its weight in the filled states can be too high.", "These states are calculated without spin–orbit coupling, which would split Tl 6p.", "The remaining notes are on the crystal's structure and ground state.", "The ground state's two gaps alone don't show whether spin–orbit coupling has inverted the bands.", "r²SCAN+U can choose the wrong magnetic order, or give one to a crystal that really has none."], "caution": "The crystal's structure or ground state is in some doubt; see the notes after the results.", "structure": {"cell": {"a": 7.491, "b": 12.595, "c": 6.607, "beta": 90.45}, "sites": [["Tl", "2a", 0, 0, 0], ["Pu", "4h", 0, 0.3329, 0.5], ["Cl", "4i", 0.3549, 0, 0.7239], ["Cl", "8j", 0.1886, 0.1858, 0.2631]], "relaxed_in": "r²SCAN+U (U = 1 eV on Pu)", "starting_structure": "a calculated one from the Alexandria database"}, "values": {"filled_shells": {"Tl 6s": {"electrons_per_atom": 2.0, "centre_eV": -6.16, "lower_mark_eV": -7.3, "upper_mark_eV": -3.9}, "Tl 6p": {"electrons_per_atom": 0.5, "centre_eV": null, "lower_mark_eV": null, "upper_mark_eV": -4.5}, "Pu 6d": {"electrons_per_atom": 1.1, "centre_eV": -5.49, "lower_mark_eV": -7.1, "upper_mark_eV": -4.5}, "Pu 5f": {"electrons_per_atom": 5.6, "centre_eV": -1.34, "lower_mark_eV": -2.5, "upper_mark_eV": -0.5}, "Cl 3p": {"electrons_per_atom": 5.4, "centre_eV": -5.13, "lower_mark_eV": -6.0, "upper_mark_eV": -4.4}}, "shares_within_0.3_eV_of_the_valence_band_top_percent": {"Pu 5f": 94, "Pu 6d": 3, "Cl 3p": 1, "the rest": 1}, "shares_within_0.3_eV_of_the_conduction_band_bottom_percent": {"Pu 5f": 92, "Cl 3p": 5, "Pu 6d": 1, "the rest": 1}, "shares_of_the_highest_filled_state_percent": {"Pu 5f": 91, "Pu 6d": 6, "Cl 3p": 2, "the rest": 1}, "shares_of_the_lowest_empty_state_percent": {"Pu 5f": 94, "Cl 3p": 4, "Pu 6d": 1, "the rest": 1}, "other_spins_edge_below_the_valence_band_top_eV": 3.51, "other_spins_edge_above_the_conduction_band_bottom_eV": 1.5, "top_and_bottom_have_opposite_spins": false}, "ground_state": {"method": "r²SCAN+U", "program": "dft", "energy_above_hull_meV_per_atom": 57, "magnetic_order": "ferromagnetic", "kind_of_order_is_decided_in_this_method": false}, "notes_on_the_results": {"notes": ["Part of Tl 6p lies far down, among the s bands, which pull its lower mark down to −10.8 eV, and can pull its centre too, which comes out at −5.54 eV, so neither is given as a value.", "The remaining notes are on the crystal's structure and ground state.", "The crystal's relaxation began in space group P-31m with 9 atoms in the primitive cell, and didn't keep that symmetry.", "The ground state's moments on plutonium are the spins alone, without the orbital moments that spin–orbit coupling brings. The real moments on plutonium, and their order, may be quite different, or they may vanish.", "The magnetic order is undecided, since the lowest states are too close to rank with confidence.", "The electrons with a U may settle in several states, and this is the lowest that a search found in this cell. An order of f orbitals can distort a crystal far more here than it really does."]}, "run_times": {"this_property": ["r²SCAN+U single point with density of states (9 atoms, 5×5×5 k-mesh, 9×9×9 k-mesh for the density of states, spin-polarised): 2.7 min on 16 vCPUs (Intel Xeon)."]}}